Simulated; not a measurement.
{"formula": "TaRh3", "space_group": "Pm-3m", "property": "relaxed structure and ground state", "method": {"name": "rVV10", "program": "VASP 6.6.1", "in_general": "The crystal is relaxed with density functional theory in VASP, a plane-wave PAW code, using rVV10, a nonlocal van der Waals functional, with spin. DFT starts from a learned potential's guess (PET-MAD or PET-OMat) where that lies near the starting structure, and from the starting structure too where the guess goes far. A few collinear magnetic orders are tried wherever a moment survives, and the relaxation keeps the starting symmetry unless such an order lowers it. All this is at 0 K, for perfectly ordered crystals, without zero-point energy, spin–orbit coupling or a Hubbard U. VASP gives the energies, forces and stresses, and our own optimiser moves the atoms and the cell, with the stress corrected for the finite cutoff."}, "structure": {"cell": {"a": 3.924}, "sites": [["Ta", "1a", 0, 0, 0], ["Rh", "3c", 0, 0.5, 0.5]], "relaxed_in": "rVV10", "starting_structure": "a measured one from the Crystallography Open Database", "before_relaxation": {"space_group": "Pm-3m", "cell": {"a": 3.86}, "sites": [["Ta", "1a", 0, 0, 0], ["Rh", "3c", 0, 0.5, 0.5]]}}, "values": {"volume_Å3_per_atom": 15.11, "density_g_per_cm3": 13.45, "formation_energy_eV_per_atom": -0.591, "band_gap_eV": 0.0, "magnetic_order": "none"}, "measured": ["Measured at an unlisted temperature: a = 3.860 Å (Transactions of the American Institute of Mining, Metallurgical and Petroleum Engineers 215, 976, 1959; COD 1537859). The relaxed volume is 5.1% larger."], "notes_on_the_results": {"notes": ["Relaxed TaRh₃: space group Pm-3m, 4 atoms in the primitive cell, 15.11 Å³ per atom, 13.45 g/cm³", "Neighbours: Ta has 12 Rh at 2.77 Å [cuboctahedron]. Rh has 4 Ta at 2.77 Å and 8 Rh at 2.77 Å [cuboctahedron]. The shortest Ta–Ta distance is 3.92 Å.", "Formation energy: −0.591 eV per atom, from bcc Ta (space group Im-3m) and fcc Rh (space group Fm-3m).", "Magnetism: no moments. No lower state came from starting with parallel spins.", "Band gap (rVV10): none, so it is a metal. The density of states at the Fermi level, averaged over about 0.1 eV, is 0.54 per eV per atom."]}, "run_times": {"this_calculation": ["VASP, rVV10 single point, 3 runs (4 atoms, light settings): from 19 s (500 k-points) to 29 s (500 k-points, spin-polarised) on 16 vCPUs, summing to 69 s.", "The learned potential PET-OMat, finite-difference Hessian to precondition DFT's relaxation, 2 runs (4 atoms): 6 to 7 s each on 4 vCPUs (AMD EPYC).", "VASP, rVV10 relaxation, 2 runs (4 atoms, 3 steps): 64 s (500 k-points) and 2.6 min (2,048 k-points) on 16 vCPUs (AMD EPYC).", "VASP, rVV10 single point with band energies (4 atoms, 686 k-points, bands at 85 k-points): 49 s on 16 vCPUs (AMD EPYC).", "Together these used 91 vCPU-minutes."]}}